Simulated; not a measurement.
{"formula": "Sc2FeAl4Si2", "space_group": "I4/mmm", "property": "magnetic ordering temperature, exchange couplings and magnons", "method": {"name": "r²SCAN linear response, with a classical Monte Carlo", "program": "The DFT code and UppASD 6.0.2"}, "notes": ["The spins are turned slightly, with all the electrons free to relax, and the energy is mapped on E = −Σ J e·e over pairs of unit vectors, so a positive J favours parallel spins.", "The Curie–Weiss temperature is much rougher than an ordering temperature, and can have the wrong sign where couplings compete.", "A coupling's neighbours are the number of such pairs that an atom of its first site has, on average.", "The remaining notes are on the crystal's structure and ground state.", "r²SCAN puts the magnetic metals Cr, Fe and Co too low in energy beside many of their compounds, so one that has been made can seem unstable, most of all where that element is among its competing phases.", "r²SCAN can give a metal moments that are too large, or that the real one lacks, and can choose the wrong order."], "caution": "Some of these results are doubtful; see the notes after them.", "structure": {"cell": {"a": 3.986, "c": 18.806}, "sites": [["Sc", "4e", 0, 0, 0.1861], ["Fe", "2a", 0, 0, 0], ["Al", "8g", 0, 0.5, 0.0703], ["Si", "4e", 0, 0, 0.3322]], "relaxed_in": "r²SCAN", "starting_structure": "a calculated one, made by putting other elements into a structure from the Materials Project or the Crystallography Open Database and relaxing it with the learned potential PET-OMat"}, "values": {"neel_temperature_K": 269, "mean_field_temperature_K": 478, "curie_weiss_temperature_K": -227, "model_keeps_the_order": true, "magnon_bandwidth_meV": 352, "fastest_magnon_speed_km_per_s": 160, "mean_spins_with_what_they_induce_μB": {"Fe": 0.79}, "chief_couplings": [{"pair": "Fe–Fe", "distance_Å": 3.99, "neighbours": 4, "spins": "opposed", "J_meV": -21.9}, {"pair": "Fe–Fe", "distance_Å": 5.64, "neighbours": 4, "spins": "parallel", "J_meV": 3.7}, {"pair": "Fe–Fe", "distance_Å": 7.97, "neighbours": 4, "spins": "parallel", "J_meV": 3.9}, {"pair": "Fe–Fe", "distance_Å": 12.65, "neighbours": 4, "spins": "parallel", "J_meV": -0.31}, {"pair": "Fe–Fe", "distance_Å": 12.65, "neighbours": 4, "spins": "opposed", "J_meV": -0.16}]}, "ground_state": {"method": "r²SCAN", "program": "dft", "energy_above_hull_meV_per_atom": 31, "magnetic_order": "antiferromagnetic"}, "notes_on_the_results": {"notes": ["In this calculation it is a metal.", "All of one atom's couplings add up to: Fe +123 meV. In such a sum each counts as positive where it favours this order. The model fades them out between 12 and 24 Å, and each sum is of the faded ones, though the chief couplings are given whole. In the model, parallel spins lie 91 meV per spin above this order, with the structure held.", "In the model this order is stable against every small turn, so no spiral, canting or other order lies lower. But the DFT code, with all the couplings that its k-mesh gives and none faded out, warned that the order is unstable. So it is doubtful that the order holds, though the model keeps it.", "In one direction its order has next to no stiffness, since its layers or chains are hardly coupled or since couplings cancel, and a lone layer or chain of such spins never quite orders. So the Monte Carlo's figure is only an estimate: the temperature at which the order spreads across the finite sample that was simulated, or across one of its layers. Whether and where the real crystal orders would depend on its anisotropy and on quantum fluctuations, which are left out.", "The magnons are from linear spin-wave theory without anisotropy. The long waves' speed in the slowest direction couldn't be settled. The higher magnons would be broadened by the electrons' spin flips. The model holds these small moments at a fixed size, so its magnons may be far off.", "The response is on a k-mesh of 324 points, with a smearing of 0.1 eV.", "Moments this small change their size as they turn, which the model leaves out, so the temperatures may be wrong by a factor of two or more.", "A metal's distant couplings converge slowly. In our test on 142 metals of up to 16 atoms, by the force theorem, a k-mesh 1.5 times as fine, with the couplings faded out by 36 Å, changed the mean-field temperature by a median 1%. It changed those stiffnesses and magnon speeds that we would give as values by a median 3%, and one in ten by over 14%, and it reversed the order's stability against small turns in 9 of the metals."]}, "run_times": {"this_property": ["r²SCAN single point (18 atoms, 75 k-points, spin-polarised, light settings): 14 s on 4 vCPUs (AMD EPYC).", "r²SCAN single point with exchange couplings (18 atoms, 324 k-points, spin-polarised): 9.7 min on 8 vCPUs (Intel Xeon).", "UppASD, classical Heisenberg Monte Carlo temperature scan with the model's ground state and spin waves (2 spins and 394 couplings per cell, supercells of some thousands of spins): 6.1 min on 2 vCPUs (AMD EPYC).", "Together these used 90 vCPU-minutes."]}}